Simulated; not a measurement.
{"formula": "SrGa2As2", "space_group": "P2/m", "property": "point defect", "of": {"defect": "Ga vacancy", "site": ["Ga", "2m", 0.1077, 0, 0.5633]}, "method": {"name": "r²SCAN supercell at one k-point, searched from several starting structures in PBEsol, corrected for its size, and set against HSE06's band edges", "program": "VASP 6.6.1, with our DFT code for the band edges and the permittivity, and pydefect 0.10.1 for the correction"}, "notes": ["Two or more of the vacancy's holes can bond the anions around it in many ways, and the search began from few of those. In our tests on cations' vacancies a wider one lowered some states by over 1 eV, and changed the stable charges of 25 of 38, mostly by adding a positive one low in the gap. So at the charges that hold that many holes the energy may be too high, and a stable charge or a level may be missing or wrong. Whether a charge more positive than −2 is stable isn't known, since that turns on an energy that this method can't give."], "caution": "Some of these results are doubtful; see the notes after them.", "values": {"host_band_gap_eV": 0.83, "stable_charges": null, "transition_levels": [{"charges": "-2/-3", "above_valence_band_eV": null, "below_conduction_band_eV": null}], "formation_energy_with_fermi_level_at_valence_band_top_eV": {"-2": null, "-3": 3.31}, "formation_energy_with_fermi_level_in_mid_gap_eV": null, "growth_for_these_energies": {"favours_the_defect": "most", "chemical_potentials_from_elements_at_0_K_eV": {"Ga": -0.25}, "in_equilibrium_with": ["solid GaAs from the Materials Project", "solid Sr₃Ga₂As₄ from the Materials Project"]}, "opposite_growth": {"chemical_potentials_from_elements_at_0_K_eV": {"Ga": -0.07}, "in_equilibrium_with": ["solid GaAs from the Materials Project", "solid SrGa₄ from the Materials Project"], "adds_to_formation_energy_eV": 0.19}}, "structure": {"cell": {"a": 9.621, "b": 4.056, "c": 12.559, "beta": 95.84}, "sites": [["Sr", "1a", 0, 0, 0], ["Sr", "1g", 0.5, 0, 0.5], ["Sr", "2n", 0.2011, 0.5, 0.2758], ["Ga", "2m", 0.1077, 0, 0.5633], ["Ga", "2m", 0.4, 0, 0.0533], ["Ga", "2n", 0.196, 0.5, 0.8238], ["Ga", "2n", 0.3932, 0.5, 0.7198], ["As", "2m", 0.0522, 0, 0.7576], ["As", "2m", 0.4504, 0, 0.2536], ["As", "2n", 0.244, 0.5, 0.0236], ["As", "2n", 0.2594, 0.5, 0.5343]], "relaxed_in": "r²SCAN", "starting_structure": "a calculated one from the Materials Project"}, "ground_state": {"method": "r²SCAN", "program": "our DFT code", "energy_above_hull_meV_per_atom": 0, "magnetic_order": "none"}, "notes_on_the_results": {"notes": ["Charges from +3 to −3 were calculated, in a supercell of 60 atoms whose images lie 9.6 Å apart. There, at one mean-value k-point, away from Γ, VASP relaxed 19 defect structures with PBEsol, and then, with r²SCAN, the best at each charge that the defect held. A relaxation stops, often at its first step in the second functional, once it is predicted to gain under 4 meV more in the first or 8 meV in the second, and that gain is counted. One that runs out of steps may have up to 50 meV left. The size correction (after Kumagai and Oba) uses a static permittivity of 16.7 to 18.6 by axis. Of three sites it is on the one that is lowest at a charge of +1, by 0.03 and 0.12 eV in PBEsol. Its other charges were started only there, and on another site its levels may differ. Of the four sites that Ga has, only three were calculated.", "Aligned by the mean electrostatic potential, HSE06's valence-band top lies 0.13 eV below r²SCAN's, and its conduction-band bottom 0.13 eV above r²SCAN's, whose gap is 0.57 eV with the supercell's settings. Unless it is said below, a deep level stays put while those edges move, so its depth changes by that edge's shift.", "The level (−2/−3) isn't settled: at a charge of −2, its hole might trap itself in so polar a crystal, and no distortion that would trap it was calculated. Whatever that state's energy, the charges −1 and −3 cross 0.61 eV above the valence-band top and 0.21 eV below the conduction-band bottom.", "At a charge of −1, its nearest Ga (at first 2.48 Å away) moves about 0.6 Å outwards, and its 3 nearest As (at first 2.55 Å away) move about 0.1 Å outwards. At a charge of −3, its nearest Ga (at first 2.48 Å away) moves about 0.8 Å inwards, and its 3 nearest As (at first 2.55 Å away) move about 0.1 Å outwards.", "These further numbers aren't settled. A state at a charge of −2 isn't counted, since a carrier might trap itself more deeply. If it is counted, then by r²SCAN's own states, at −1, −2 and −3, (−1/−2) lies 0.23 eV below the conduction-band bottom, and (−2/−3) lies 0.20 eV below the conduction-band bottom.", "These numbers aren't settled, and are only for information. The charges that came out stable are 0, −1 and −3. With the Fermi level at the valence-band top, the formation energy came out at 2.08 eV at a charge of 0, 2.09 eV at −1 and 3.17 eV or less at −2. A bound isn't a run's energy, but that of the next charge with a weakly bound carrier added. Counted from the valence-band top, the runs put the level (0/−1) at 0.01 eV and the level (−1/−3) at 0.61 eV. In mid-gap the formation energy came out at 1.68 eV.", "The remaining notes are on the crystal's structure and ground state.", "At its size, the gap in r²SCAN is typically 20 to 40% too narrow, by our tests, and can be under half the real one."], "on_the_method": {"known_error": "This sort of defect wasn't checked systematically, but donors' levels deeper than 0.1 eV were 0.4 eV from measured ones on average, and anion vacancies' 0.6 eV; formation energies were 0.5 eV off for Schottky and Frenkel pairs, nearly all in halides, and a like calculation of neutral oxygen vacancies was 0.8 eV off."}}, "run_times": {"this_property": ["Our DFT code, r²SCAN single point (20 atoms, 24 k-points): 19 s on 4 vCPUs (Intel Xeon 6975P-C).", "Our DFT code, HSE06 single point with band energies (20 atoms, 36 k-points, bands at 2 k-points): 31 min on 32 vCPUs (AMD EPYC).", "Our DFT code, r²SCAN single point with band energies (20 atoms, 48 k-points, bands at 4 k-points): 12 s on 16 vCPUs (AMD EPYC).", "Our DFT code, r²SCAN DFPT Γ-point phonons, permittivity and Born charges with their ground state (20 atoms, 84 k-points, further k-points of its own for the field's response): 9.8 min on 16 vCPUs (AMD EPYC).", "pydefect, finite-size charge corrections, 21 runs: 2 to 3 s each on 4 vCPUs, summing to 55 s.", "Its runs, timed or not, include those on the perfect crystal, and any on an element, but not those behind its hull of competing phases."]}}